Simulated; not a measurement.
{"formula": "La2NpZrN4", "space_group": "P2/m", "property": "relaxed structure and formation energy", "method": {"name": "r²SCAN", "program": "dft", "known_error": "On compounds of Pa to Cm in our tests, with or without rVV10, it missed over 50 measured formation enthalpies by 0.07 to 0.08 eV per atom and 147 volumes by 2.2% on average."}, "notes": ["A learned potential took the relaxation's first steps, and DFT finished it. No distortion of lower symmetry was looked for, except any that an order of spins or orbitals brings, so the crystal may be unstable against one.", "The values with spin–orbit coupling rest on a further run, with no atom moved and the spins started along c. All the others leave it out. With Pa to Cm we haven't tested the coupling's effect on the formation energy against measurement, and it can differ much between functionals and between programs.", "The hull is built from a list of measured and predicted phases of these elements, in the same method. Most of those were relaxed by a learned potential and then loosely by DFT, which in a few left the potential's cell as it was.", "In our tests the cohesive energies of 22 transition metals missed by 0.4 eV per atom on average, and a compound carries its elements' errors in proportion.", "In our tests the cohesive energies of Th to Cm missed by up to 1 eV per atom.", "The states at the Fermi level are averaged over about 0.1 eV.", "A label such as La1 counts that element's sites, in the structure's order.", "Our list of phases has no other structure of this formula, so none was compared.", "A partly filled 5f shell has several states in r²SCAN, and a calculation can end in one that is up to 0.1 eV per atom above the lowest, with another gap and another ranking of the magnetic orders. In our tests, r²SCAN's volumes for metals with moments on uranium, plutonium or americium ran from 6% too small to 15% too large.", "The moments on neptunium are the spins alone, without the orbital moment, which opposes the spin and is usually as large or larger. The real moments on neptunium, and their order, may be quite different, and in many such metals they vanish.", "Neptunium has no stable isotope, so this crystal is radioactive.", "DFT can miss strong correlation in the 5f bands of neptunium, so the real states at the Fermi level may be quite different.", "r²SCAN can give a metal moments that are too large, or that the real one lacks, and can choose the wrong order."], "values": {"formation_energy_eV_per_atom": -1.663, "energy_above_hull_meV_per_atom": 4, "cohesive_energy_eV_per_atom": 6.3, "band_gap_eV": 0.0, "states_at_fermi_level_per_eV_per_atom": 0.4, "unenhanced_sommerfeld_coefficient_mJ_per_K2_per_mol_of_atoms": 0.94, "density_g_per_cm3": 8.85, "volume_Å3_per_atom": 15.53, "magnetic_order": "antiferromagnetic", "kind_of_order_is_decided_in_this_method": true, "net_moment_μB_per_formula_unit": 0.0, "formation_energy_with_spin_orbit_eV_per_atom": -1.669, "band_gap_with_spin_orbit_eV": 0.0, "states_at_fermi_level_with_spin_orbit_per_eV_per_atom": 0.41, "dimensions_of_bonding": 3, "is_polar": false, "nearest_neighbours_Å": {"Zr–N": 2.29, "Np–N": 2.39, "La–N": 2.61}, "neighbours": {"La1": "6 N (4 at 2.67 and 2 at 2.71 Å), 6 La (2 at 3.48 and 4 at 3.49 Å), 4 Np at 3.57 Å and 2 Zr at 3.58 Å [LaN₆ octahedron, angles 81 to 99°]", "La2": "6 N (2 at 2.61 and 4 at 2.63 Å), 6 La (2 at 3.48 and 4 at 3.49 Å), 4 Zr at 3.57 Å and 2 Np at 3.58 Å [LaN₆ octahedron, angles 80 to 100°]", "Np": "6 N (4 at 2.39 and 2 at 2.40 Å), 2 Np at 3.48 Å, 4 Zr at 3.49 Å and 6 La (4 at 3.57 and 2 at 3.58 Å) [NpN₆ octahedron, angles 83 to 97°]", "Zr": "6 N (2 at 2.29 and 4 at 2.34 Å), 2 Zr at 3.48 Å, 4 Np at 3.49 Å and 6 La (4 at 3.57 and 2 at 3.58 Å) [ZrN₆ octahedron, angles 84 to 96°]", "N1": "1 Zr at 2.29 Å, 2 Np at 2.39 Å and 3 La (2 at 2.63 and 1 at 2.71 Å)", "N2": "2 Zr at 2.34 Å, 1 Np at 2.40 Å and 3 La (1 at 2.61 and 2 at 2.67 Å)"}, "lowest_mixture_of_other_formulas": [{"formula": "La5NpN6", "space_group": "C2/m", "share_of_atoms": 0.5, "formation_energy_eV_per_atom": -1.549, "structure_is_from": "OQMD"}, {"formula": "NpZrN2", "space_group": "R-3m", "share_of_atoms": 0.333, "formation_energy_eV_per_atom": -1.798, "structure_is_by_analogy": true}, {"formula": "LaZrN2", "space_group": "R-3m", "share_of_atoms": 0.167, "formation_energy_eV_per_atom": -1.759, "structure_is_from": "Alexandria"}], "energy_above_that_mixture_meV_per_atom": 4}, "structure": {"cell": {"a": 6.045, "b": 3.48, "c": 6.229, "beta": 108.54}, "sites": [["La", "1a", 0, 0, 0], ["La", "1e", 0.5, 0.5, 0], ["Np", "1f", 0, 0.5, 0.5], ["Zr", "1g", 0.5, 0, 0.5], ["N", "2m", 0.2484, 0, 0.7073], ["N", "2n", 0.2723, 0.5, 0.292]], "relaxed_in": "r²SCAN", "before_relaxation": {"source": "a calculated one from the Alexandria database", "space_group": "P2/m", "cell": {"a": 5.97, "b": 3.475, "c": 6.232, "beta": 108.26}, "sites": [["La", "1a", 0, 0, 0], ["La", "1e", 0.5, 0.5, 0], ["Np", "1f", 0, 0.5, 0.5], ["Zr", "1g", 0.5, 0, 0.5], ["N", "2m", 0.238, 0, 0.7036], ["N", "2n", 0.2624, 0.5, 0.2962]]}}, "notes_on_the_results": {"notes": ["Through its 6 N, La1 shares edges with 6 La, 4 Np and 2 Zr, and corners with 6 Zr. Through its 6 N, La2 shares edges with 6 La, 2 Np and 4 Zr, and corners with 6 Np. Through its 6 N, Np shares edges with 6 La, 2 Np and 4 Zr, and corners with 6 La. Through its 6 N, Zr shares edges with 6 La, 4 Np and 2 Zr, and corners with 6 La.", "The formation energy is relative to double hcp La, α-Np, ω-Zr (lower in r²SCAN than its usual form) and N₂ molecules."]}, "run_times": {"relaxation_and_ground_state": ["The learned potential PET-OMat, first guess at the structure, which DFT may not use (8 atoms): 8 s on 4 vCPUs (AMD EPYC).", "r²SCAN single point, 9 runs (8 atoms): from 28 s (250 k-points, light settings) to 2.3 min (288 k-points, spin-polarised, light settings) on 4 vCPUs (Intel Xeon), summing to 15 min.", "r²SCAN single point, 11 runs (spin-polarised): from 20 s (16 atoms, 128 k-points, light settings) to 2.0 min (16 atoms, 336 k-points) on 16 vCPUs, summing to 12 min.", "r²SCAN relaxation, 3 runs (spin-polarised): from 78 s (8 atoms, 320 k-points, 8 steps) to 5.1 min (16 atoms, 336 k-points, 4 steps) on 16 vCPUs, summing to 8.8 min.", "r²SCAN single point with band energies (16 atoms, 336 k-points, bands at 270 k-points, spin-polarised): 3.5 min on 16 vCPUs (Intel Xeon).", "r²SCAN single point with density of states (16 atoms, 84 k-points, 672-point k-mesh for the density of states, spin-polarised): 38 s on 16 vCPUs (AMD EPYC).", "r²SCAN+SOC single point with density of states (16 atoms, 84 k-points, 672-point k-mesh for the density of states): 21 min on 16 vCPUs (Intel Xeon).", "Together these used 13 vCPU-hours."]}}